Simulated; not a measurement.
{"defect": "a vacancy of O", "passivant": "2 F", "place": "1.5 Å into the monoclinic HfO₂ from interface 1, monoclinic HfO₂(001) under amorphous SiO₂", "stack": "monoclinic HfO₂(001) on amorphous SiO₂", "series": ["the passivants of one O vacancy (at O129, a vacancy of O) in a stack of monoclinic HfO₂(001) on amorphous SiO₂, by the passivant", "2 F at the O vacancy of monoclinic HfO₂ in a stack of monoclinic HfO₂(001) on amorphous SiO₂, by its depth at interface 1, monoclinic HfO₂(001) under amorphous SiO₂"], "model": "The clean cell has 267 atoms and is 11.5 × 11.6 Å in the plane. It repeats 13 Å of monoclinic HfO₂ and 14 Å of amorphous SiO₂, with no vacuum. The periodic stack has 13 Å of monoclinic HfO₂(001), at its own lattice, and 14 Å of amorphous SiO₂, with two abrupt interfaces and no hydrogen. The glass was melted and quenched between the crystal's faces, with springs to keep the crystal whole, on the learned potential NEP89, and then annealed on the learned potential PET-MAD, while a restraint kept the layers from polarising along the normal. This one was chosen from 8 that r²SCAN relaxed, by their energies, gaps, built-in fields and odd coordinations. r²SCAN aged it by keeping whichever of 377 local disturbances lowered it, and relaxed its atoms and its period. It is one model of many possible local structures.", "method": "Plane-wave PAW DFT in our DFT code, with waves that fade out about a cutoff of 510 eV and end at 561, the one k-point (¼, ¼, ¼) and 0.01 eV of Gaussian smearing. The meta-GGA r²SCAN and the screened hybrid HSE06 each relaxed all the atoms, at a fixed lattice. The learned potential PET-MAD, which knows no charge, relaxed 36 starts of the bare defect and 56 with the passivant, and proposed their forms. Rough neutral single points, and then the relaxed states' orbitals, suggested which charges could be stable with the Fermi level between about -0.5 and 6.9 eV on HSE06's scale below. No charge past ±4 was tried, nor past ±2 in a cell that differs from the clean one only by an O atom or an added H. r²SCAN relaxed the likeliest forms, and any that were built by rule, with the charge +2, +1, 0, −1 or −2 when bare and +2, +1, 0, −1 or −2 with the passivant. In each charge that the bare defect or the passivated one held, it also relaxed any new form among the lowest two that another learned potential found from those forms and 32 or more distortions. For the bare and the passivated defect that search had two rounds, whose starts and forms are counted together, repeats included. The second had more and other distortions, and handed up to twice as many forms to r²SCAN. HSE06 relaxed the lowest of them, and further starts. Each charge's lowest state was then solved again with a free spin and a search for lower electronic states. A charge counts only if it stays at the defect, and its periodic images are removed by this study's own solution of Komsa and Pasquarello's model for layered dielectrics. The single points are only of the charges that HSE06 holds. So small a cell can't show a shallow level. A layer's band edges are calculated apart, in the same functional on a k-mesh, and lined up by the potential at its inner atoms. They are the bulk material's, and lack a thin layer's confinement, though a monolayer's are those of the lone sheet. A crystal's have r²SCAN's shift from spin–orbit coupling, which nothing else has, and a glass's lie in the tails of its bands. No energy has vibrations or temperature.", "known_errors": "Against 10 measured activation energies of H₂'s reaction with dangling bonds and of the H's loss, with zero-point terms, HSE06 was 0.35 eV off on average (16% of their size). That missed our marks, but beat predicting no change between like cases. The others' mean misses were: HISS 0.36 eV (17%), r²SCAN 0.39 eV (18%). At the Si and Ge of a channel, its barriers counted from H₂ in the gas were on average 0.33 eV too low (21%), and its energies to free an H atom 0.48 eV too high (18%). Some of the measured barriers count from H₂ dissolved in the oxide, which could move that first error by 0.1 eV (6%) either way. Those are all in Si, SiGe, SiC or SiO₂, and no other material's, passivant's or step's energy was checked. r²SCAN's anharmonic X–H stretches were on average 2.6% from 12 measured ones, some of them on free surfaces. That failed our check, as it did no better between like cases than predicting no change. Against 10 measured levels of dangling bonds at Si and SiC under SiO₂, HSE06 was 0.58 eV off on average (28% of the gap). That failed our check, as it did no better between like cases than predicting no change. On Si its +1/0 levels were on average 0.31 eV too low (28%), and its 0/−1 levels 0.13 eV too high (12%). On SiC those of a C adatom over a second-layer C, which may not be the measured centre, were 2.01 eV too high (62%). Against 46 measured levels of main-group defects in bulk crystals, placed in the middle of such stacks' channels, HSE06 gave a value for 43, and was 0.13 eV off on average (7% of the gap). That missed our marks, but beat predicting no change between like cases. Against 24 measured levels of transition metals placed likewise, HSE06 was 0.18 eV off on average (13% of the gap). That passed our check. Against 9 measured levels in insulators, which are less surely assigned, HSE06 gave a value for 7, and was 0.54 eV off on average (8% of the insulator's calculated gap), mostly too low. That missed our marks, but beat predicting no change between like cases. Against 36 measured valence offsets at insulators, HSE06 was 0.73 eV off on average (36% of their size), mostly too low. That missed our marks, but beat predicting no change between like cases. HSE06's isotropic hyperfine couplings were a median of 22% from 9 measured ones. That missed our marks, but beat predicting no change between like cases. This stack's HSE06 barrier for holes from monoclinic HfO₂ into amorphous SiO₂, as a mean over its interfaces, is 0.44 eV (43%) under the median of 2 laboratories' measurements. A 4×4 k-mesh moved r²SCAN's formation energies of seven defects by up to 0.03 eV (about 1%) in a stack on Si that is 12 Å wide, and a Si vacancy's by 0.18 eV (about 5%) in one of 11 Å. The search for forms had one round unless the method says two, and it can miss a lower one, above all in a glass. After one round, a harder search put some charge over 0.1 eV lower in r²SCAN in 18 of 70 random defects, by 0.55 eV on average (19% of those formation energies) and up to 1.3. After two, a third round did so in 8 of 50 others, by 0.47 eV on average (23% of those formation energies) and up to 1.0. A state with fewer than two unpaired electrons had our DFT code's light search for lower electronic states, and its standard one lowered none of 180 such states. In 139 defects, VASP's r²SCAN levels on the same structures differed by 0.02 eV on average (0.8% of the first layer's HSE06 gap). In 73 cases drawn at random, a wider search from another seed found a passivated form over 0.1 eV lower in r²SCAN for 21, by up to 3.44 eV (74% of its binding energy). In 69 cases, VASP's r²SCAN binding energy on the same structures differed by 0.03 eV on average (0.5%).", "notes": ["The lone interstitial: In HSE06's charge −1 it brings the new bonds Hf23–F268, Hf33–F268 and Hf36–F268. Charge +2 and +1 is lower in part of the gap, with holes in a new bond between two of the stack's anions beside the F.", "At a level outside the gap of monoclinic HfO₂, one of the two charges would in time give its carrier to those bands. It stays at the defect here, since this thin cell's gap is wider or its own atoms hold it.", "With the passivant: In charge −1 the atoms ended in different forms in HSE06 and r²SCAN, so part of their difference is one of structure."], "conventions": "Edges, levels and orbitals count from each functional's own valence edge of monoclinic HfO₂, where that layer comes nearest to the bare defect, though a lone interstitial inside that layer counts from the edge at its own place. A built-in field makes that edge vary with depth, which moves any energy that changes the charge. A binding energy is what it takes to remove the passivant, and a reaction energy is negative where passivation gives energy off. An energy at an edge or at mid-gap has the Fermi level there in monoclinic HfO₂, and each defect in its lowest held charge. Atoms keep their numbers in the clean stack, added ones follow those, and z runs across the layers. Each near atom is at its periodic image nearest the defect, so a bond may cross the cell's edge. An IAO charge is an atom's charge in our DFT code's intrinsic atomic orbitals.", "band_edges_eV": {"HSE06": {"monoclinic HfO₂": {"valence": 0.0, "conduction": 5.68}, "amorphous SiO₂": {"valence": -0.55, "conduction": 6.93}}, "HISS": {"monoclinic HfO₂": {"valence": 0.0, "conduction": 6.51}, "amorphous SiO₂": {"valence": -0.62, "conduction": 7.92}}, "TASK": {"monoclinic HfO₂": {"valence": 0.0, "conduction": 5.51}, "amorphous SiO₂": {"valence": -0.48, "conduction": 8.02}}, "r²SCAN": {"monoclinic HfO₂": {"valence": 0.0, "conduction": 4.58}, "amorphous SiO₂": {"valence": -0.45, "conduction": 5.91}}, "G₀W₀ from HSE06, in the bulk crystal, on HSE06's scale, with no like correction to the defect's levels": {"known_error": "G₀W₀'s edges aren't shown to be better than the hybrids'. It has no vertex terms or vibrations, its gap of Si is 1.41 eV, or 26% over the 1.12 measured at room temperature, and a start from r²SCAN made seven crystals' gaps 6 to 15% narrower.", "monoclinic HfO₂": {"valence": -0.84, "conduction": 5.76}}}, "binding_energy_eV": {"against 2 free F atoms": {"with both in charge 0": {"HSE06": 12.24, "HISS": 12.61, "r²SCAN": 12.85}, "with both in charge −1": {"HSE06": 12.07, "HISS": 12.39, "r²SCAN": 12.63}, "with both in charge −2": {"HSE06": 11.93, "HISS": 12.29}, "at the valence edge": {"HSE06": 4.87, "HISS": 4.07, "r²SCAN": 7.0}, "at mid-gap": {"HSE06": 10.55, "HISS": 10.58, "r²SCAN": 11.58}, "at the conduction edge": {"HSE06": 12.07, "HISS": 12.39, "r²SCAN": 12.85}}, "against 2 separate atoms of interstitial F, as found at one place 3.4 Å into the monoclinic HfO₂": {"at the valence edge, with that as the fluoride ion": {"HSE06": 6.19, "r²SCAN": 6.0}, "at mid-gap, with that as the fluoride ion": {"HSE06": 6.19, "r²SCAN": 6.0}, "at the conduction edge, with that as the fluoride ion": {"HSE06": 2.02, "r²SCAN": 2.69}, "at the valence edge, with that in its lowest charge, which in HSE06 is +2": {"HSE06": -5.13, "r²SCAN": -0.34}}}, "reaction_energy_at_mid-gap_eV": {"exchanging atoms with F₂ molecules": {"HSE06": -9.0, "HISS": -9.29, "r²SCAN": -9.87}, "from 2 HF, giving off H₂": {"HSE06": -3.19, "HISS": -3.21, "r²SCAN": -4.24}}, "effect on the gap of monoclinic HfO₂": {"bare, it has a deep level in the gap; with the passivant, it has a deep level in the gap": ["HSE06", "HISS", "TASK"], "bare, it has a deep level in the gap; with the passivant, it is neutral across the gap": ["r²SCAN"]}, "lowest_held_charges_as_the_Fermi_level_rises_through_that_gap": {"bare": {"HSE06": ["+2", "+1", "0", "−1"], "HISS": ["+2", "+1", "0", "−1"], "TASK": ["+2", "+1", "0", "−1"], "r²SCAN": ["+2", "+1", "0"]}, "passivated": {"HSE06": ["0", "−1"], "HISS": ["0", "−1"], "TASK": ["0", "−1"], "r²SCAN": ["0"]}}, "charge_transition_levels_eV": {"bare": {"+2/+1": {"HSE06": 3.39, "HISS": 3.93, "TASK": 3.09, "r²SCAN": 2.59}, "+1/0": {"HSE06": 3.98, "HISS": 4.61, "TASK": 3.77, "r²SCAN": 3.27}, "0/−1": {"HSE06": 5.43, "HISS": 6.09, "TASK": 5.03, "r²SCAN": 4.62}, "−1/−2": {"HSE06": 5.89, "HISS": 6.81, "TASK": 5.74, "r²SCAN": 5.03}}, "passivated": {"0/−1": {"HSE06": 5.61, "HISS": 6.3, "TASK": 5.29, "r²SCAN": 4.84}, "−1/−2": {"HSE06": 6.03, "HISS": 6.91, "TASK": 5.77}}}, "agreement_of_the_functionals": {"spread_of_the_binding_energy_at_mid-gap": "1.03 eV, or 10% of HSE06's binding energy", "all_give_the_reaction_with_the_elements_one_sign": true}, "bare_at_mid-gap_in_HSE06": [{"charge": "+2", "net_spin_moment_mu_B": 0, "atoms": [{"atom": "Hf43", "bonds_angstrom": {"O111": 1.945, "O93": 2.041, "O133": 2.143, "O108": 2.147, "O141": 2.261, "O253": 2.266}, "iao_charge": 1.62, "iao_charge_in_the_clean_stack": 1.63}, {"atom": "Hf47", "bonds_angstrom": {"O241": 1.987, "O245": 2.008, "O138": 2.077, "O117": 2.178, "O105": 2.227, "O265": 2.276}, "iao_charge": 1.62, "iao_charge_in_the_clean_stack": 1.64}, {"atom": "Hf37", "bonds_angstrom": {"O89": 2.014, "O93": 2.034, "O72": 2.035, "O105": 2.068, "O67": 2.184, "O116": 2.248}, "iao_charge": 1.54, "iao_charge_in_the_clean_stack": 1.57}], "distances_across_the_defect_angstrom": {"Hf43–Hf37": 3.63, "Hf47–Hf37": 4.0, "Hf43–Hf47": 4.45}, "largest_move_of_a_host_atom_angstrom": {"within 5 Å": 0.68, "beyond": 0.12}, "localised_orbitals": [{"eV": 4.52, "spin": "both", "filling": 0.0, "share_on_the_near_atoms": 0.86, "largest_shares": {"Hf43": 0.34, "Hf47": 0.1, "O105": 0.1, "O93": 0.07}}, {"eV": 5.29, "spin": "both", "filling": 0.0, "share_on_the_near_atoms": 0.57, "largest_shares": {"Hf43": 0.31, "O111": 0.07, "Hf37": 0.05}}, {"eV": 5.44, "spin": "both", "filling": 0.0, "share_on_the_near_atoms": 0.53, "largest_shares": {"Hf43": 0.15, "Hf47": 0.09, "Hf37": 0.07, "Hf50": 0.05}}], "included_correction_for_periodic_images_eV": 0.14}], "passivated_in_HSE06": [{"charge": "0", "net_spin_moment_mu_B": 0, "atoms": [{"atom": "F268", "bonds_angstrom": {"Hf43": 2.124, "Hf47": 2.217}, "bond_angles_degrees": [122.2], "iao_charge": -0.51}, {"atom": "F269", "bonds_angstrom": {"Hf37": 2.199, "Hf43": 2.256, "Hf47": 2.269}, "bond_angles_degrees": [105.1, 114.2, 136.1], "iao_charge": -0.49}, {"atom": "Hf43", "bonds_angstrom": {"O93": 2.121, "F268": 2.124, "O111": 2.134, "O108": 2.214, "O133": 2.219, "O253": 2.236, "F269": 2.256, "O141": 2.376}, "iao_charge": 1.7, "iao_charge_in_the_clean_stack": 1.63}, {"atom": "Hf47", "bonds_angstrom": {"O241": 1.914, "O245": 1.916, "O138": 2.199, "F268": 2.217, "F269": 2.269, "O265": 2.305}, "iao_charge": 1.71, "iao_charge_in_the_clean_stack": 1.64}, {"atom": "Hf37", "bonds_angstrom": {"O89": 2.03, "O72": 2.076, "O105": 2.08, "O93": 2.11, "O67": 2.197, "F269": 2.199, "O116": 2.232}, "iao_charge": 1.57, "iao_charge_in_the_clean_stack": 1.57}, {"atom": "O105", "bonds_angstrom": {"Hf37": 2.08, "Hf41": 2.087, "Hf31": 2.146}, "bond_angles_degrees": [107.1, 110.1, 136.4], "iao_charge": -0.78, "iao_charge_in_the_clean_stack": -0.79}, {"atom": "O117", "bonds_angstrom": {"Hf45": 2.096, "Hf31": 2.165, "Hf36": 2.228}, "bond_angles_degrees": [100.8, 106.1, 107.8], "iao_charge": -0.82, "iao_charge_in_the_clean_stack": -0.84}], "distances_across_the_defect_angstrom": {"Hf43–Hf37": 3.54, "Hf43–Hf47": 3.8, "Hf47–Hf37": 4.14}, "new_bonds_angstrom": {"Hf37–F269": 2.2, "Hf43–F268": 2.12, "Hf43–F269": 2.26, "Hf47–F268": 2.22, "Hf47–F269": 2.27}, "broken_bonds_angstrom": {"Hf47–O105": 3.2, "Hf47–O117": 2.88}, "largest_move_of_a_host_atom_angstrom": {"within 5 Å": 0.5, "beyond": 0.37}, "localised_orbitals": [{"eV": 6.18, "spin": "both", "filling": 0.0, "share_on_the_near_atoms": 0.36, "largest_shares": {"Hf43": 0.19}}], "included_correction_for_periodic_images_eV": 0.0, "near_atoms_angstrom": {"F269": [0.28, 0.07, -0.84], "F268": [-0.44, 0.06, 1.29], "Hf43": [-1.87, -0.28, -0.25], "Hf47": [1.61, 0.78, 0.85], "O241": [0.99, 2.56, 0.52], "O93": [-1.44, -1.32, -2.05], "O253": [-1.61, -2.37, 0.5], "Hf37": [0.56, -1.08, -2.7], "O108": [-2.12, 1.49, -1.55], "O105": [2.39, -0.96, -1.72], "O265": [2.67, -1.25, 1.12], "O141": [-2.7, 1.54, 1.03], "O245": [1.65, 0.77, 2.76], "O116": [0.74, -2.94, -1.49], "O145": [1.02, -3.15, 1.02], "O89": [0.07, 0.77, -3.39], "O133": [-3.35, -0.81, 1.32], "Hf41": [2.63, -2.59, -0.44], "O117": [3.17, 1.71, -1.39], "O111": [-3.71, -0.62, -1.27], "O92": [0.82, 3.23, -2.21], "O138": [3.78, 0.86, 1.23], "Hf33": [-0.9, 2.55, -3.05], "Hf31": [3.67, 0.27, -2.93], "O67": [1.99, -0.6, -4.29], "O72": [0.46, -2.66, -4.04], "Hf36": [2.81, 3.53, -2.61], "Hf45": [4.94, 2.01, -0.3]}}, {"charge": "−1", "net_spin_moment_mu_B": 1, "atoms": [{"atom": "F268", "bonds_angstrom": {"Hf47": 2.113, "Hf43": 2.236}, "bond_angles_degrees": [122.3], "iao_charge": -0.52}, {"atom": "F269", "bonds_angstrom": {"Hf37": 2.162, "Hf47": 2.234, "Hf43": 2.349}, "bond_angles_degrees": [103.7, 112.5, 139.8], "iao_charge": -0.49}, {"atom": "Hf43", "bonds_angstrom": {"O93": 2.135, "O133": 2.198, "O111": 2.227, "F268": 2.236, "O253": 2.27, "F269": 2.349, "O108": 2.388, "O141": 2.469}, "iao_charge": 1.36, "iao_charge_in_the_clean_stack": 1.63}, {"atom": "Hf47", "bonds_angstrom": {"O241": 1.917, "O245": 1.922, "F268": 2.113, "F269": 2.234, "O138": 2.243, "O265": 2.298}, "iao_charge": 1.71, "iao_charge_in_the_clean_stack": 1.64}, {"atom": "Hf37", "bonds_angstrom": {"O89": 2.035, "O72": 2.09, "O105": 2.092, "O93": 2.097, "F269": 2.162, "O67": 2.208, "O116": 2.233}, "iao_charge": 1.57, "iao_charge_in_the_clean_stack": 1.57}, {"atom": "O105", "bonds_angstrom": {"Hf41": 2.076, "Hf37": 2.092, "Hf31": 2.136}, "bond_angles_degrees": [107.2, 110.4, 137.3], "iao_charge": -0.77, "iao_charge_in_the_clean_stack": -0.79}, {"atom": "O117", "bonds_angstrom": {"Hf45": 2.107, "Hf31": 2.152, "Hf36": 2.189}, "bond_angles_degrees": [101.9, 105.7, 108.4], "iao_charge": -0.82, "iao_charge_in_the_clean_stack": -0.84}], "distances_across_the_defect_angstrom": {"Hf43–Hf37": 3.55, "Hf43–Hf47": 3.81, "Hf47–Hf37": 4.13}, "new_bonds_angstrom": {"Hf37–F269": 2.16, "Hf43–F268": 2.24, "Hf43–F269": 2.35, "Hf47–F268": 2.11, "Hf47–F269": 2.23}, "broken_bonds_angstrom": {"Hf47–O105": 3.25, "Hf47–O117": 2.98}, "largest_move_of_a_host_atom_angstrom": {"within 5 Å": 0.56, "beyond": 0.43}, "hirshfeld_spins": {"Hf43": 0.58, "Hf50": 0.09}, "hyperfine_couplings_MHz": [{"atom": "Hf43", "isotope": "Hf-177", "isotropic": -90.8, "principal_values": [-114.3, -87.7, -70.5]}, {"atom": "F269", "isotope": "F-19", "isotropic": 15.2, "principal_values": [-1.9, 2.0, 45.5]}, {"atom": "F268", "isotope": "F-19", "isotropic": 6.3, "principal_values": [-12.5, -7.9, 39.1]}, {"atom": "Hf39", "isotope": "Hf-177", "isotropic": 29.8, "principal_values": [28.9, 30.0, 30.6]}], "localised_orbitals": [{"eV": 5.03, "spin": "up", "filling": 1.0, "share_on_the_near_atoms": 0.73, "largest_shares": {"Hf43": 0.49, "O111": 0.08}}], "included_correction_for_periodic_images_eV": 0.03}, {"charge": "−2", "net_spin_moment_mu_B": 0, "atoms": [{"atom": "F268", "bonds_angstrom": {"Hf47": 2.126, "Hf43": 2.272}, "bond_angles_degrees": [127.1], "iao_charge": -0.53}, {"atom": "F269", "bonds_angstrom": {"Hf37": 2.14, "Hf47": 2.174, "Hf43": 2.576}, "bond_angles_degrees": [98.5, 111.7, 141.1], "iao_charge": -0.5}, {"atom": "Hf43", "bonds_angstrom": {"O93": 2.071, "O133": 2.167, "O111": 2.193, "O253": 2.251, "F268": 2.272, "O108": 2.514, "O141": 2.548, "F269": 2.576}, "iao_charge": 1.27, "iao_charge_in_the_clean_stack": 1.63}, {"atom": "Hf47", "bonds_angstrom": {"O241": 1.92, "O245": 1.939, "F268": 2.126, "F269": 2.174, "O138": 2.211, "O265": 2.325}, "iao_charge": 1.71, "iao_charge_in_the_clean_stack": 1.64}, {"atom": "Hf37", "bonds_angstrom": {"O89": 2.045, "O93": 2.064, "O105": 2.091, "O72": 2.104, "F269": 2.14, "O67": 2.206, "O116": 2.242}, "iao_charge": 1.56, "iao_charge_in_the_clean_stack": 1.57}, {"atom": "O105", "bonds_angstrom": {"Hf41": 2.07, "Hf37": 2.091, "Hf31": 2.133}, "bond_angles_degrees": [106.5, 111.0, 138.3], "iao_charge": -0.77, "iao_charge_in_the_clean_stack": -0.79}, {"atom": "O117", "bonds_angstrom": {"Hf45": 2.135, "Hf31": 2.152, "Hf36": 2.184}, "bond_angles_degrees": [101.5, 104.6, 107.1], "iao_charge": -0.83, "iao_charge_in_the_clean_stack": -0.84}], "distances_across_the_defect_angstrom": {"Hf43–Hf37": 3.58, "Hf43–Hf47": 3.94, "Hf47–Hf37": 4.07}, "new_bonds_angstrom": {"Hf37–F269": 2.14, "Hf43–F268": 2.27, "Hf43–F269": 2.58, "Hf47–F268": 2.13, "Hf47–F269": 2.17}, "broken_bonds_angstrom": {"Hf47–O105": 3.23, "Hf47–O117": 2.93}, "largest_move_of_a_host_atom_angstrom": {"within 5 Å": 0.52, "beyond": 0.37}, "localised_orbitals": [{"eV": 5.31, "spin": "both", "filling": 1.0, "share_on_the_near_atoms": 0.46, "largest_shares": {"Hf43": 0.29, "Hf34": 0.14, "Hf50": 0.14, "O111": 0.08}}], "included_correction_for_periodic_images_eV": 0.16}], "higher_forms_with_the_passivant": {"charge 0": {"r²SCAN": [{"eV_higher": 0.52, "net_spin_moment_mu_B": 0, "new_bonds_angstrom": {"Hf43–F268": 2.11, "Hf43–F269": 2.06, "Hf44–O248": 2.73, "Hf47–F268": 2.24, "Hf48–F269": 2.11}, "broken_bonds_angstrom": {"Hf41–O227": 3.18, "Hf43–O253": 3.91, "Hf48–O248": 3.55}}]}}, "charges_tried_and_not_held_with_the_passivant": {"r²SCAN": {"+2": "the charge or a change of bonds went elsewhere in the stack", "+1": "a hole lay in the stack's own filled states, wholly or in part", "−2": "an electron lay in the stack's own empty states, wholly or in part"}}, "run_times": ["r²SCAN relaxation in our DFT code, 38 runs (266 to 268 atoms): 128 to 2,456 s each on 16 vCPUs (AMD EPYC, AMD EPYC 9755, AMD EPYC 9R45, Intel Xeon, Intel Xeon 6975P-C).", "search of the defect's forms with the learned potential PET-MAD, 6 runs (266 to 268 atoms): 203 to 344 s each on 16 vCPUs (AMD EPYC, Intel Xeon).", "r²SCAN single point with a search for lower states in our DFT code, 10 runs (266 to 268 atoms): 174 to 717 s each on 32 vCPUs (AMD EPYC, AMD EPYC 9755, Intel Xeon).", "r²SCAN rough single points on the proposed forms in our DFT code, 15 runs (266 to 268 atoms): 96 to 654 s each on 16 vCPUs (AMD EPYC, AMD EPYC 9755, AMD EPYC 9R45, Intel Xeon, Intel Xeon 6975P-C).", "relaxations with a learned potential, and not DFT, 22 runs (266 to 268 atoms): 5 to 20 s each on one shared H100.", "HSE06 relaxation in our DFT code, 7 runs (267 to 268 atoms): 445 to 1,674 s each on 32 vCPUs (AMD EPYC, AMD EPYC 9755, Intel Xeon).", "HSE06 single point with a search for lower states in our DFT code, 4 runs (266 to 267 atoms): 60 to 66 s each on one H200.", "HSE06 relaxation in our DFT code, 5 runs (266 atoms): 22 to 52 s each on one H200.", "HSE06 single point with a search for lower states in our DFT code, 9 runs (266 to 268 atoms): 61 to 84 s each on one H100.", "HISS single point with a search for lower states in our DFT code, 5 runs (266 to 267 atoms): 83 to 113 s each on one H200.", "HISS single point with a search for lower states in our DFT code, 4 runs (266 to 268 atoms): 82 to 162 s each on one H100.", "TASK single point with a search for lower states in our DFT code, 5 runs (266 atoms): 285 to 892 s each on 32 vCPUs (AMD EPYC, Intel Xeon).", "TASK single point with a search for lower states in our DFT code (267 atoms): 20 s on one H200.", "r²SCAN relaxation in our DFT code, 25 runs (267 to 268 atoms): 14 to 54 s each on one H100.", "r²SCAN single point with a search for lower states in our DFT code, 2 runs (268 atoms): 19 to 21 s each on one H100.", "HSE06 relaxation in our DFT code, 4 runs (268 atoms): 24 to 90 s each on one H100.", "TASK single point with a search for lower states in our DFT code, 3 runs (268 atoms): 19 to 37 s each on one H100."]}